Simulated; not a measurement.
{"formula": "Sr2RhIrZn6", "space_group": "R-3m", "property": "Mössbauer parameters", "of": {"nucleus": "193Ir"}, "method": {"name": "r²SCAN", "program": "dft", "known_error": "These runs use's own PAW data, which differ from the ground state's."}, "notes": ["Spin–orbit coupling is left out, which can move the gradients at and beside Ir. In our tests it moved some heavy elements' by next to nothing, and Bi's in Bi₂Se₃ by over half."], "structure": {"cell": {"a": 6.514, "c": 17.373}, "sites": [["Sr", "6c", 0, 0, 0.2095], ["Rh", "3a", 0, 0, 0], ["Ir", "3b", 0, 0, 0.5], ["Zn", "18h", 0.1423, 0.8577, 0.6061]], "relaxed_in": "r²SCAN", "starting_structure": "a calculated one from the Alexandria database"}, "values": {"sites": {"Ir": {"isomer_shift_mm_per_s": 0.56, "quadrupole_splitting_mm_per_s": -0.24, "Vzz_1e21_V_per_m2": -1.58, "asymmetry": 0, "Vzz_axis": "along c"}}}, "ground_state": {"method": "r²SCAN", "program": "dft", "energy_above_hull_meV_per_atom": 0, "magnetic_order": "none"}, "notes_on_the_results": {"notes": ["The parameters are for atoms at rest. Velocities are for the γ ray of 73 keV. The splitting has the sign of eQVzz, for the ground level's tabulated quadrupole moment Q of +751 mb (Stone, IAEA, INDC(NDS)-0833, 2021).", "At Ir, a coarser mesh of k-points changes the quadrupole splitting by 0.03 mm/s.", "By Löwdin's projections in the DFT code, Ir's d orbitals hold 8.54 electrons, and dxy + dx²−y² − (dxz + dyz)/2 − dz² is +0.13, with z along the axis of Vzz. These counts move charge from anions to cations, so they compare only between sites with like neighbours, and to about 0.03 electron. A positive imbalance makes Vzz more positive, but uneven p orbitals, which aren't counted, often outweigh it.", "The isomer shift is against Ir metal, from the density at the nucleus by a straight line that is fitted to the measured shifts of 7 sites. So few sites make the known error itself unsure, and five of them are complex ions, which we calculated in salts of our own choice.", "The remaining notes are on the crystal's structure and ground state.", "The crystal's relaxation began in space group P-1 with 10 atoms in the primitive cell, and ended within 0.03 Å of the higher symmetry of space group R-3m."]}, "run_times": {"this_property": ["r²SCAN single point with electric field gradients (10 atoms, 2,000 k-points): 38 s on 16 vCPUs (Intel Xeon).", "r²SCAN single point with electric field gradients on a coarser k-mesh as a check (10 atoms, 864 k-points): 3.1 min on 4 vCPUs (Intel Xeon).", "r²SCAN single point (10 atoms, 432 k-points): 19 s on 16 vCPUs (AMD EPYC).", "Together these used 28 vCPU-minutes."]}}